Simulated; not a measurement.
{"formula": "YMgCu2Ga2", "space_group": "P-3m1", "property": "orbital make-up of the electronic states", "method": {"name": "r²SCAN, with Löwdin's projections of the states", "program": "our DFT code", "known_error": "In our tests on 61 crystals, our DFT code and VASP agreed within 0.05 eV on a centre and 1 point on a share nine times in ten, but another choice of orbitals often changes a share by 10 to 60% of itself, and typically moves a centre by 0.1 eV, or by 0.3 for an early metal's d and 0.7 for a metal's p."}, "notes": ["Our DFT code projects the states on free atoms' orbitals, made orthogonal by Löwdin's method, and our own script averages over energy, so counts and shares are approximate.", "A shell's centre is the mean energy of the middle 80% of its filled states, over all its element's atoms, and its marks are the means around their 10% and 90% points. Its count includes its share of the bonds, so a formally empty shell has one too.", "Energies are from the Fermi level, and states are counted down to −12 eV, or −17 for Y 4d, Ga 4s and Ga 4p. A shell may have gaps between its marks, so its centre is a mean and needn't be a level. Weight in a distant band can pull a mark far out, and the centre too.", "Densities of states are of both spins, and are converged to about 5%, except beside narrow peaks and in dips. Those at the Fermi level are averaged over about 0.1 eV, so beside a steep edge they take in its tail.", "The rest of the states lies in shells that aren't named, such as most elements' outer s, or in no orbital, as between the atoms. Most metals' empty p shells aren't projected on, so their neighbours' counts and shares take in part of that weight.", "The d shell of Y is wide enough to take in part of the neighbours' states, so its weight in the filled states and at the Fermi level can be too high."], "values": {"filled_shells": {"Y 4d": {"electrons_per_atom": 2.1, "centre_eV": -2.1, "lower_mark_eV": -6.2, "upper_mark_eV": -0.2}, "Cu 3d": {"electrons_per_atom": 9.7, "centre_eV": -3.33, "lower_mark_eV": -4.0, "upper_mark_eV": -2.6}, "Ga 4s": {"electrons_per_atom": 1.4, "centre_eV": -6.61, "lower_mark_eV": -8.6, "upper_mark_eV": -2.3}, "Ga 4p": {"electrons_per_atom": 2.9, "centre_eV": -2.53, "lower_mark_eV": -5.5, "upper_mark_eV": -0.4}}, "states_at_the_fermi_level_per_eV_per_atom": 0.46, "mean_states_per_eV_per_atom_in_ranges_from_the_fermi_level": {"−1.5 to 0 eV": 0.47, "−0.3 to 0 eV": 0.49, "0 to 0.3 eV": 0.43, "0 to 1.5 eV": 0.32}, "shares_at_the_fermi_level_percent": {"Ga 4p": 41, "Y 4d": 38, "Cu 3d": 9, "Ga 4s": 2, "the rest": 10}, "states_at_the_fermi_level_per_eV_per_atom_of_its_element": {"Y 4d": 1.04, "Cu 3d": 0.13, "Ga 4s": 0.026, "Ga 4p": 0.57}}, "structure": {"cell": {"a": 4.213, "c": 6.773}, "sites": [["Y", "1a", 0, 0, 0], ["Mg", "1b", 0, 0, 0.5], ["Cu", "2d", "1/3", "2/3", 0.3051], ["Ga", "2d", "1/3", "2/3", 0.7195]], "relaxed_in": "r²SCAN", "starting_structure": "a calculated one from the Alexandria database"}, "ground_state": {"method": "r²SCAN", "program": "our DFT code", "energy_above_hull_meV_per_atom": 34, "magnetic_order": "none"}, "notes_on_the_results": {"notes": ["Within 1.5 eV of the Fermi level the density of states, per eV and atom and averaged over about 0.1 eV, is highest (0.50) at −0.20 eV. Within 1.5 eV of the Fermi level it is lowest (0.15) at the upper end of that range."]}, "run_times": {"this_property": ["Our DFT code, r²SCAN single point with density of states (6 atoms, 600 k-points, 3,240-point k-mesh for the density of states): 13 s on 16 vCPUs (AMD EPYC)."]}}